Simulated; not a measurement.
{"formula": "Cs3HgBr6", "space_group": "Cmc2_1", "property": "electric field gradients and quadrupole couplings", "method": {"name": "r²SCAN+rVV10", "program": "dft", "known_error": "These runs use's own PAW data, which differ from the ground state's."}, "notes": ["The gradients are for atoms at rest. Vzz is the tensor's principal value of largest size. A coupling is the size of eQVzz/h, for the isotope's tabulated quadrupole moment Q (Stone, IAEA, INDC(NDS)-0833, 2021). A site's number counts its element's sites in the structure's order.", "Spin–orbit coupling is left out, which can move the gradients at and beside Hg. In our tests it moved some heavy elements' by next to nothing, and Bi's in Bi₂Se₃ by over half.", "We haven't compared a gradient at Hg with measurement, so the known error doesn't cover it."], "caution": "Some of these results are doubtful; see the notes after them.", "structure": {"cell": {"a": 14.984, "b": 18.851, "c": 5.79}, "sites": [["Cs", "4a", 0, 0.1086, 0.5], ["Cs", "8b", 0.1578, 0.3836, 0.0033], ["Hg", "4a", 0, 0.2937, 0.5081], ["Br", "4a", 0, 0.238, 0.0014], ["Br", "4a", 0, 0.4367, 0.5043], ["Br", "8b", 0.1675, 0.2641, 0.5015], ["Br", "8b", 0.1735, -0.0002, 0.2525]], "relaxed_in": "r²SCAN+rVV10", "starting_structure": "a calculated one from the Alexandria database"}, "values": {"sites": {"Cs1": {"Vzz_1e21_V_per_m2": -2.01, "asymmetry": 0.18, "isotope": "133Cs", "quadrupole_coupling_size_MHz": 0.167, "highest_NQR_line_MHz": 0.036}, "Cs2": {"Vzz_1e21_V_per_m2": 3.78, "asymmetry": 0.82, "isotope": "133Cs", "quadrupole_coupling_size_MHz": 0.314, "highest_NQR_line_MHz": 0.062}, "Hg": {"Vzz_1e21_V_per_m2": -29.2, "asymmetry": 0.76, "Vzz_axis": "along a", "isotope": "201Hg", "quadrupole_coupling_size_MHz": 273, "highest_NQR_line_MHz": 149}, "Br1": {"Vzz_1e21_V_per_m2": -15.0, "asymmetry": 0.92, "isotope": "79Br", "quadrupole_coupling_size_MHz": 112, "highest_NQR_line_MHz": 63.3}, "Br2": {"Vzz_1e21_V_per_m2": 23.1, "asymmetry": 0.03, "isotope": "79Br", "quadrupole_coupling_size_MHz": 173, "highest_NQR_line_MHz": 86.4}, "Br3": {"Vzz_1e21_V_per_m2": 38.9, "asymmetry": 0.18, "isotope": "79Br", "quadrupole_coupling_size_MHz": 291, "highest_NQR_line_MHz": 146}, "Br4": {"Vzz_1e21_V_per_m2": 49.2, "asymmetry": 0.05, "isotope": "79Br", "quadrupole_coupling_size_MHz": 367, "highest_NQR_line_MHz": 184}}}, "ground_state": {"method": "r²SCAN+rVV10", "program": "dft", "energy_above_hull_meV_per_atom": 69, "magnetic_order": "none"}, "notes_on_the_results": {"notes": ["At Cs1, Cs2, Br1, Br2, Br3 and Br4, a coarser mesh of k-points may change the gradient by up to a quarter, or by 0.04 × 10²¹ V/m² where it is small.", "Where the asymmetry is near 1, Vzz's sign and axis say little.", "The remaining notes are on the crystal's structure and ground state.", "The crystal's relaxation moved far from the starting structure.", "The crystal's structure is within 0.1 Å of space group Cmcm.", "By the formula's charges, there are holes on its Hg or its anions, which r²SCAN+rVV10 may spread too far. So the real crystal may have moments or a gap, as most other salts with such holes do in our calculations."]}, "run_times": {"this_property": ["r²SCAN+rVV10 single point with electric field gradients (20 atoms, 288 k-points): 2.0 min on 4 vCPUs (Intel Xeon).", "r²SCAN+rVV10 single point with electric field gradients on a coarser k-mesh as a check (20 atoms, 112 k-points): 54 s on 4 vCPUs (Intel Xeon).", "Together these used 12 vCPU-minutes."]}}